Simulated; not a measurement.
{"material": "amorphous B₀.₉Si₀.₁O₀.₃₄N₀.₈ on 4H-SiC", "family": "amorphous insulators on GaN and silicon carbide", "design": {"channel": "4H-SiC", "host": "B", "guest": "Si", "share": 0.1, "nitrogen": 0.7}, "what": "one cell of amorphous B₀.₉Si₀.₁O₀.₃₄N₀.₈", "formula": "B61N55O23Si7", "method": "Quenched from the melt with the learned potential PET-MAD, which also gave the vibrations, and relaxed with its cell in r²SCAN (our DFT code). The gap with vibrations is from one snapshot, so its difference from the gap at rest is noisy. A gap is at Γ. It passes over one filled level for every 20 anions, and up to as many empty ones that are spread over fewer than ten atoms. The optical permittivity is from r²SCAN in VASP.", "check_against_measurements": {"summary": "Barriers for holes were compared with 18 photoemission values from three groups, mostly of simple oxides on GaN. A change of insulator within one group's values was 0.63 eV off, against 1.03 eV for predicting no change, but among the metal oxides alone it was hardly better than predicting no change. Barriers for electrons failed the same check (1.6 eV off, no better than no change), and oxynitrides, the interface's own dipole and the other properties are unchecked.", "properties": {"barrier for holes": {"bar": "missed, with an error in a change of 0.63 eV, where 0.5 was allowed and predicting no change gives 1.03", "least_change_taken_as_resolved": "0.65 eV"}}, "failed": {"barrier for electrons": "an error in a change of 1.63 eV, against a bar of 0.50 and 1.60 for predicting no change"}}, "known_limit": "Against 12 measured cases on GaN and SiC, ten of this method's conduction edges were within about 0.8 eV, as often high as low. MgO's was about 3 eV too low, and that of an oxide of Al and Ti 1.5 eV too high. So a change in the barrier for electrons between insulators was no better than predicting none.", "caveats": ["By our own rule, a cell is partly crystallised if its cations' strongest Bragg peak is over half a perfect crystal's. Glassy ones have 0.15 to 0.4 of it, and some lie between.", "The hybrid's gaps of these glasses can miss those of real films by about 2 eV either way. Silica's is 9.9 eV against a measured 8.9 (Afanas'ev and Stesmans, 2000), and MgO's barriers on GaN are 2.3 eV for holes and 0.1 for electrons, against a measured 1.2 and 2.8 (Supardan and colleagues, 2019)."], "quench_ps": 13.8, "partly_crystallised": false, "density_g_cm3": 1.597, "optical_permittivity_zz": 2.536, "gap_ev": {"r2scan": 3.966, "hse06": 4.794, "dielectric_dependent_pbe0": 6.845, "dielectric_dependent_pbe0_with_vibrations": 6.591}, "cations": {"B": {"anions_around": 2.82, "median_bond_angstrom": 1.426}, "Si": {"anions_around": 3.857, "median_bond_angstrom": 1.679}}, "largest_force_left_ev_angstrom": 0.032, "structure_from_learned_potential": {"lattice_angstrom": [[12.61, 0.0, 0.0], [0.0, 12.61, 0.0], [0.0, 0.0, 12.61]], "sites_fractional": [["N", 0.4416, 0.4722, 0.7125], ["B", 0.9085, 0.9338, 0.8864], ["B", 0.3409, 0.3655, 0.8984], ["B", 0.4975, 0.3892, 0.0263], ["N", 0.6405, 0.7346, 0.2434], ["N", 0.5278, 0.8105, 0.1025], ["B", 0.5557, 0.7176, 0.1705], ["B", 0.8493, 0.5435, 0.335], ["B", 0.4898, 0.6926, 0.5461], ["B", 0.3821, 0.0158, 0.2905], ["O", 0.907, 0.2642, 0.3843], ["N", 0.7234, 0.8325, 0.0899], ["O", 0.3233, 0.2425, 0.1162], ["B", 0.7309, 0.7849, 0.1908], ["O", 0.3252, 0.3431, 0.7952], ["B", 0.8354, 0.6295, 0.9868], ["B", 0.8406, 0.3495, 0.3817], ["O", 0.7643, 0.2735, 0.2106], ["N", 0.439, 0.3197, 0.9493], ["N", 0.0386, 0.6779, 0.8977], ["N", 0.6311, 0.9764, 0.5564], ["B", 0.7278, 0.1819, 0.2534], ["B", 0.3579, 0.8993, 0.7061], ["O", 0.7853, 0.1299, 0.3295], ["N", 0.0118, 0.8751, 0.9289], ["Si", 0.4105, 0.8364, 0.4011], ["B", 0.6605, 0.3791, 0.4817], ["B", 0.4153, 0.6341, 0.3689], ["B", 0.8867, 0.4379, 0.9976], ["O", 0.5121, 0.6198, 0.1499], ["B", 0.0091, 0.0037, 0.3456], ["O", 0.2868, 0.8517, 0.4386], ["N", 0.3048, 0.2109, 0.4804], ["N", 0.4251, 0.369, 0.4832], ["O", 0.4337, 0.1018, 0.2455], ["N", 0.744, 0.587, 0.3529], ["B", 0.5326, 0.0309, 0.9917], ["N", 0.1168, 0.8556, 0.1148], ["B", 0.7154, 0.0385, 0.6086], ["N", 0.4887, 0.8035, 0.5112], ["B", 0.2229, 0.7941, 0.7812], ["B", 0.0336, 0.3787, 0.8863], ["B", 0.6615, 0.2445, 0.6319], ["B", 0.8835, 0.943, 0.6753], ["B", 0.9176, 0.7156, 0.2795], ["B", 0.8827, 0.1591, 0.3693], ["B", 0.7083, 0.1687, 0.8088], ["O", 0.8041, 0.0173, 0.6629], ["Si", 0.4726, 0.4831, 0.4305], ["B", 0.9724, 0.7584, 0.9396], ["N", 0.6979, 0.2573, 0.7423], ["N", 0.3965, 0.5281, 0.3261], ["N", 0.8107, 0.9305, 0.944], ["B", 0.1284, 0.6812, 0.5063], ["B", 0.7159, 0.9982, 0.9326], ["B", 0.3056, 0.5325, 0.2608], ["B", 0.0157, 0.6348, 0.4192], ["N", 0.3059, 0.8767, 0.8022], ["N", 0.0881, 0.4813, 0.9079], ["Si", 0.7708, 0.3998, 0.1884], ["Si", 0.4091, 0.2154, 0.0258], ["N", 0.2199, 0.8868, 0.9792], ["N", 0.1079, 0.8142, 0.7595], ["B", 0.8042, 0.8348, 0.0097], ["N", 0.7159, 0.4212, 0.8737], ["B", 0.964, 0.7978, 0.5522], ["Si", 0.341, 0.3524, 0.1896], ["B", 0.6177, 0.8679, 0.06], ["B", 0.2336, 0.5529, 0.1319], ["N", 0.5144, 0.6602, 0.6553], ["N", 0.9388, 0.6177, 0.3383], ["N", 0.4567, 0.3993, 0.1372], ["N", 0.8712, 0.7425, 0.9882], ["N", 0.229, 0.6852, 0.8073], ["B", 0.492, 0.327, 0.5719], ["O", 0.4596, 0.9324, 0.688], ["Si", 0.5499, 0.8835, 0.6068], ["N", 0.4832, 0.1057, 0.5027], ["B", 0.6648, 0.504, 0.3324], ["B", 0.4192, 0.8295, 0.0685], ["N", 0.9583, 0.0785, 0.3873], ["N", 0.2726, 0.014, 0.2837], ["N", 0.459, 0.6136, 0.4723], ["B", 0.476, 0.5635, 0.69], ["N", 0.6167, 0.9621, 0.9891], ["B", 0.702, 0.4688, 0.9804], ["O", 0.7647, 0.3532, 0.462], ["O", 0.0024, 0.7669, 0.2379], ["N", 0.7124, 0.0911, 0.8724], ["Si", 0.5541, 0.4968, 0.1436], ["N", 0.163, 0.2453, 0.6322], ["N", 0.2678, 0.6298, 0.2117], ["N", 0.9406, 0.9428, 0.7784], ["O", 0.4077, 0.8751, 0.9702], ["O", 0.2937, 0.8822, 0.6186], ["N", 0.8135, 0.7509, 0.2628], ["N", 0.9165, 0.5485, 0.9788], ["N", 0.0189, 0.7193, 0.5012], ["O", 0.4383, 0.2877, 0.6588], ["O", 0.343, 0.3089, 0.3137], ["B", 0.2297, 0.8462, 0.087], ["N", 0.6707, 0.1434, 0.5849], ["B", 0.1806, 0.9765, 0.2899], ["N", 0.853, 0.4328, 0.3009], ["B", 0.1152, 0.2791, 0.7229], ["B", 0.6651, 0.6443, 0.9024], ["B", 0.1221, 0.709, 0.8221], ["N", 0.6047, 0.455, 0.4167], ["N", 0.0671, 0.3099, 0.8061], ["N", 0.4565, 0.0993, 0.0047], ["N", 0.6302, 0.1399, 0.2211], ["B", 0.3281, 0.7248, 0.2194], ["O", 0.6247, 0.8116, 0.6827], ["N", 0.9122, 0.8712, 0.5971], ["O", 0.4464, 0.9415, 0.3371], ["O", 0.2011, 0.5708, 0.0329], ["N", 0.791, 0.4223, 0.0593], ["B", 0.7056, 0.3502, 0.8056], ["N", 0.5876, 0.4553, 0.0193], ["B", 0.3133, 0.8827, 0.9139], ["N", 0.6559, 0.4692, 0.2245], ["B", 0.3563, 0.3044, 0.4196], ["O", 0.2706, 0.418, 0.9585], ["B", 0.2622, 0.8203, 0.5393], ["N", 0.0787, 0.9361, 0.2925], ["B", 0.1068, 0.8812, 0.0014], ["B", 0.4027, 0.3692, 0.7229], ["B", 0.0607, 0.8502, 0.2124], ["N", 0.3974, 0.7313, 0.3144], ["N", 0.2527, 0.4537, 0.1935], ["N", 0.6056, 0.3281, 0.5692], ["B", 0.1877, 0.49, 0.9581], ["B", 0.5853, 0.0806, 0.5368], ["N", 0.726, 0.5966, 0.9783], ["B", 0.3927, 0.1475, 0.4979], ["B", 0.0159, 0.5697, 0.9285], ["B", 0.2305, 0.2279, 0.56], ["N", 0.3252, 0.805, 0.133], ["B", 0.7266, 0.6854, 0.3017], ["B", 0.035, 0.881, 0.8044], ["O", 0.9453, 0.3593, 0.9492], ["B", 0.535, 0.1166, 0.2371], ["B", 0.5864, 0.7196, 0.7267], ["O", 0.1184, 0.5946, 0.4369], ["O", 0.2134, 0.7234, 0.553], ["N", 0.6125, 0.6855, 0.8272]]}, "structure_after_r2scan": {"lattice_angstrom": [[12.673, 0.451, -0.083], [0.451, 13.048, 0.042], [-0.083, 0.042, 12.561]], "sites_fractional": [["N", 0.4775, 0.4855, 0.7066], ["B", 0.8934, 0.9135, 0.8754], ["B", 0.362, 0.3825, 0.907], ["B", 0.5094, 0.397, 0.0302], ["N", 0.6346, 0.7325, 0.2328], ["N", 0.5163, 0.8178, 0.0969], ["B", 0.5474, 0.7238, 0.1615], ["B", 0.8457, 0.5418, 0.3352], ["B", 0.5182, 0.6965, 0.5397], ["B", 0.3674, 0.0159, 0.3033], ["O", 0.8941, 0.2522, 0.3573], ["N", 0.7097, 0.822, 0.0753], ["O", 0.3415, 0.2653, 0.1266], ["B", 0.7219, 0.7744, 0.1765], ["O", 0.3519, 0.388, 0.8015], ["B", 0.8324, 0.6216, 0.9818], ["B", 0.8397, 0.3436, 0.378], ["O", 0.7315, 0.2896, 0.2066], ["N", 0.458, 0.3245, 0.9573], ["N", 0.0369, 0.6656, 0.9072], ["N", 0.6085, 0.9857, 0.5735], ["B", 0.69, 0.2069, 0.2521], ["B", 0.3577, 0.8503, 0.7087], ["O", 0.7534, 0.1439, 0.3183], ["N", 0.9965, 0.8544, 0.9254], ["Si", 0.4155, 0.8377, 0.4073], ["B", 0.6726, 0.3764, 0.4829], ["B", 0.428, 0.6454, 0.3674], ["B", 0.8955, 0.4367, 0.0073], ["O", 0.5046, 0.6326, 0.1372], ["B", 0.9923, 0.9952, 0.3256], ["O", 0.2999, 0.8485, 0.4665], ["N", 0.3063, 0.2541, 0.4841], ["N", 0.4365, 0.3923, 0.4886], ["O", 0.4094, 0.1036, 0.2641], ["N", 0.7426, 0.5914, 0.3552], ["B", 0.5236, 0.0358, 0.9892], ["N", 0.1051, 0.8397, 0.1124], ["B", 0.7025, 0.0338, 0.6132], ["N", 0.5096, 0.8036, 0.5055], ["B", 0.2187, 0.7657, 0.785], ["B", 0.0565, 0.3777, 0.9153], ["B", 0.6639, 0.2415, 0.6332], ["B", 0.8796, 0.9257, 0.662], ["B", 0.9126, 0.7064, 0.2718], ["B", 0.8579, 0.156, 0.3445], ["B", 0.7013, 0.1612, 0.8084], ["O", 0.7964, 0.998, 0.6515], ["Si", 0.4892, 0.4942, 0.43], ["B", 0.9635, 0.7442, 0.9403], ["N", 0.6989, 0.2515, 0.7457], ["N", 0.4077, 0.5445, 0.3276], ["N", 0.7953, 0.9149, 0.9307], ["B", 0.1349, 0.6602, 0.4846], ["B", 0.7015, 0.9874, 0.9227], ["B", 0.3142, 0.5498, 0.2654], ["B", 0.0161, 0.6221, 0.4085], ["N", 0.2942, 0.8495, 0.8002], ["N", 0.0989, 0.479, 0.9319], ["Si", 0.7636, 0.4062, 0.187], ["Si", 0.4224, 0.2281, 0.035], ["N", 0.2007, 0.8779, 0.9745], ["N", 0.1041, 0.7918, 0.7622], ["B", 0.7898, 0.8222, 0.9965], ["N", 0.7212, 0.4123, 0.8734], ["B", 0.9722, 0.7887, 0.5353], ["Si", 0.3554, 0.3742, 0.1932], ["B", 0.6041, 0.8665, 0.0505], ["B", 0.2401, 0.5693, 0.1372], ["N", 0.5489, 0.6628, 0.6477], ["N", 0.9348, 0.6098, 0.3315], ["N", 0.4637, 0.4194, 0.1361], ["N", 0.8605, 0.7307, 0.9798], ["N", 0.2276, 0.6621, 0.821], ["B", 0.5035, 0.3439, 0.5755], ["O", 0.4385, 0.9096, 0.6819], ["Si", 0.5451, 0.8829, 0.6095], ["N", 0.4757, 0.1271, 0.5023], ["B", 0.6732, 0.5086, 0.333], ["B", 0.4065, 0.8391, 0.0654], ["N", 0.9283, 0.0676, 0.353], ["N", 0.2593, 0.0054, 0.291], ["N", 0.4835, 0.6229, 0.4668], ["B", 0.5123, 0.5712, 0.6835], ["N", 0.604, 0.9598, 0.9817], ["B", 0.7061, 0.4669, 0.9766], ["O", 0.7781, 0.3464, 0.4688], ["O", 0.9939, 0.7647, 0.2454], ["N", 0.6981, 0.0805, 0.8653], ["Si", 0.5544, 0.5125, 0.138], ["N", 0.181, 0.2776, 0.6513], ["N", 0.2705, 0.6453, 0.2161], ["N", 0.93, 0.9184, 0.769], ["O", 0.3873, 0.885, 0.9675], ["O", 0.3234, 0.7755, 0.6385], ["N", 0.8074, 0.7373, 0.2463], ["N", 0.9175, 0.5428, 0.9819], ["N", 0.0273, 0.709, 0.4841], ["O", 0.4516, 0.3099, 0.664], ["O", 0.3627, 0.334, 0.3182], ["B", 0.2177, 0.842, 0.0839], ["N", 0.663, 0.1409, 0.5919], ["B", 0.1707, 0.9673, 0.2906], ["N", 0.8433, 0.4317, 0.3049], ["B", 0.1413, 0.2944, 0.7496], ["B", 0.6618, 0.645, 0.9026], ["B", 0.1222, 0.6908, 0.8355], ["N", 0.6194, 0.4535, 0.4144], ["N", 0.1016, 0.3075, 0.842], ["N", 0.452, 0.1087, 0.0092], ["N", 0.5847, 0.1826, 0.2296], ["B", 0.328, 0.7352, 0.2208], ["O", 0.6292, 0.8188, 0.6877], ["N", 0.9194, 0.8626, 0.5801], ["O", 0.4378, 0.9454, 0.3508], ["O", 0.2126, 0.5814, 0.0353], ["N", 0.797, 0.4224, 0.0602], ["B", 0.7095, 0.3414, 0.8084], ["N", 0.5935, 0.4622, 0.0178], ["B", 0.2941, 0.8761, 0.9095], ["N", 0.6564, 0.4895, 0.2218], ["B", 0.3674, 0.3351, 0.4252], ["O", 0.2869, 0.4248, 0.9713], ["B", 0.2811, 0.7749, 0.5408], ["N", 0.0724, 0.9251, 0.288], ["B", 0.0911, 0.8629, 0.9982], ["B", 0.4281, 0.3951, 0.7265], ["B", 0.0534, 0.8384, 0.2129], ["N", 0.3998, 0.7415, 0.3152], ["N", 0.2625, 0.4745, 0.2015], ["N", 0.6162, 0.3285, 0.5677], ["B", 0.2016, 0.4968, 0.969], ["B", 0.5717, 0.0902, 0.5474], ["N", 0.7267, 0.5891, 0.9713], ["B", 0.3876, 0.178, 0.4984], ["B", 0.0193, 0.5625, 0.9422], ["B", 0.2405, 0.2701, 0.571], ["N", 0.3179, 0.8109, 0.1319], ["B", 0.7229, 0.681, 0.2916], ["B", 0.025, 0.8568, 0.801], ["O", 0.9663, 0.3597, 0.9729], ["B", 0.5029, 0.1371, 0.2547], ["B", 0.5985, 0.7272, 0.7272], ["O", 0.1153, 0.5716, 0.4265], ["O", 0.2283, 0.6902, 0.5131], ["N", 0.6081, 0.6993, 0.8335]]}, "run_times": ["r²SCAN and HSE06 on the channel's crystal in our DFT code (8 atoms): 8 s on 16 vCPUs (Intel Xeon).", "melt, quench and vibrations of the glass with PET-MAD, 6 runs (146 atoms): 2,178 to 2,902 s each on 4 vCPUs (AMD EPYC).", "r²SCAN relaxation of the glass in our DFT code, 5 runs (146 atoms): 243 to 672 s each on 16 vCPUs (Intel Xeon).", "levels of the glass in our DFT code, once with HSE06 and twice with dielectric-dependent PBE0, 5 runs (146 atoms): 299 to 509 s each on 16 vCPUs (Intel Xeon).", "r²SCAN relaxation of the glass in our DFT code, with no result: 959 s on 16 vCPUs (Intel Xeon).", "melt and quench of the insulator on the channel with PET-MAD, 10 runs (323 atoms): 762 to 2,171 s each on 16 vCPUs (AMD EPYC, Intel Xeon).", "r²SCAN relaxation of the stack in our DFT code, 10 runs (419 atoms): 166 to 948 s each on 16 vCPUs (Intel Xeon)."]}